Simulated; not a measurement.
{"material": "amorphous Zn₆₃Ga₂₆In₁₁ oxide", "family": "amorphous oxide semiconductors", "design": {"base": "Zn", "second": "In", "second_percent": 11, "third": "Ga", "third_percent": 26, "fourth": null, "fourth_percent": 0}, "nominal_atomic_percent": {"Ga": 11.9, "In": 5.03, "O": 54.23, "Zn": 28.83}, "method": "One cell of this glass, which learned potentials quenched from the melt and DFT then relaxed. One cell's values scatter about the glass's. Springs kept the hot anions from pairing. So fast a quench leaves more disorder than a real glass has, and the composition may really crystallise or unmix. VASP then calculated the cells in r²SCAN+rVV10 at one k-point, without spin. A cell counts as relaxed if no force is over 0.15 eV/Å. A learned potential proposes how the ions follow a strain or a field, and directions in which it slides are pinned. That can leave one cell's modulus a fifth too high. The moduli are Voigt's averages, an upper bound. Neighbours are counted within 1.32 times the cation's usual distance to its three nearest anions, and their means are over the cations. The mean bond length averages each kind of bond's median. The formation energy is from the elements' crystals and molecules, whose runs had their own cutoff and k-meshes, with no correction. The electrons' responses are plain r²SCAN's. The spectrum is of independent electrons on a finer mesh, with the empty bands raised by HSE06's shift. Tauc's line is fitted where α is 30,000 to 200,000 per cm, and no gap is given where it ends well below the cells' lowest transitions. The index is at 633 nm, from ε∞ in a finite field, with that spectrum's dispersion.", "check_against_measurements": {"summary": "Against measurements on dense films and bulk glasses of oxides and oxynitrides, this method's mean error, and its root-mean-square error in a change, were: density 1% low and 5% (45 cases); Young's modulus 18% low and 21% (29 cases); index 1% high and 3% (34 cases); dielectric constant κ 3% low and 37% (76 cases); Tauc gap 13% low and 23% (31 cases, and 1 with no value). Over amorphous materials of all sorts, they were 1% high and 2% for 50 bond lengths, and 1% high and 13% for 53 coordination numbers. No formation energy or thermal conductivity was compared.", "properties": {"density": {"bar": "met", "least_change_taken_as_resolved": "12%"}, "Young's modulus": {"bar": "missed, with an error in a change of 21% (23% among films), against a bar of 11% and 64% for predicting no change", "least_change_taken_as_resolved": "26%"}, "refractive index": {"bar": "missed, with an error in a change of 4.1% among films, against a bar of 3.5% and 19% for predicting no change", "least_change_taken_as_resolved": "7%"}, "dielectric constant κ": {"bar": "missed, with an error in a change of 37% (45% among films), against a bar of 15% and 90% for predicting no change", "least_change_taken_as_resolved": "57%"}, "mean bond length": {"bar": "missed, with an error in a change of 2.7% among films, against a bar of 2% and 22% for predicting no change", "least_change_taken_as_resolved": "4%"}, "mean coordination number": {"bar": "missed, with an error in a change of 13% (15% among films), against a bar of 10% and 69% for predicting no change", "least_change_taken_as_resolved": "17%"}}}, "atoms_in_the_cell": {"Ga": 13, "In": 5, "O": 56, "Zn": 29}, "density_g_per_cm3": 5.599, "youngs_modulus_gpa": 85.61, "mean_coordination": 4.362, "mean_bond_length_angstrom": 1.975, "formation_energy_ev_per_atom": -1.719, "bulk_modulus_gpa": 83.071, "shear_modulus_gpa": 32.227, "failures": [], "structure_from_the_learned_potential": {"cubic_cell_side_angstrom": 10.893, "positions_angstrom": {"Ga": [[8.187, 9.4, 1.857], [0.928, 5.242, 0.076], [2.815, 2.636, 5.706], [4.772, 6.236, 7.591], [4.598, 2.664, 0.788], [6.985, 1.142, 1.042], [9.168, 6.454, 3.591], [7.2, 10.499, 6.614], [10.543, 7.88, 9.697], [7.468, 4.419, 1.106], [2.409, 10.802, 6.881], [10.1, 10.349, 7.486], [10.081, 3.755, 2.246]], "In": [[9.188, 5.197, 9.567], [6.151, 7.365, 10.626], [3.285, 8.184, 4.769], [0.698, 2.383, 8.351], [2.661, 8.054, 10.098]], "O": [[0.761, 0.366, 7.592], [10.381, 6.412, 0.035], [4.724, 4.036, 10.333], [10.65, 7.679, 3.585], [5.511, 1.037, 10.811], [8.34, 0.66, 10.797], [6.349, 0.601, 5.319], [9.223, 6.994, 8.597], [1.628, 3.521, 4.641], [4.706, 7.438, 9.133], [9.762, 9.6, 9.223], [2.582, 2.472, 7.548], [9.234, 2.285, 2.843], [0.842, 8.891, 0.078], [8.018, 8.077, 3.158], [6.384, 10.153, 8.289], [0.876, 3.866, 1.358], [5.136, 6.803, 1.475], [5.831, 5.961, 4.511], [1.222, 7.484, 8.653], [4.404, 3.392, 5.229], [4.262, 0.726, 2.475], [8.617, 0.553, 7.377], [2.169, 9.102, 6.181], [3.342, 5.187, 7.849], [2.837, 0.802, 5.315], [0.781, 6.015, 6.116], [3.64, 10.542, 8.236], [6.475, 2.91, 1.437], [5.502, 2.478, 8.03], [0.049, 1.513, 10.187], [1.265, 1.32, 2.508], [8.615, 6.177, 5.348], [9.959, 10.018, 1.759], [10.445, 4.992, 3.578], [10.399, 3.163, 6.882], [9.178, 3.872, 0.572], [4.665, 7.732, 6.463], [10.128, 8.85, 6.44], [2.347, 9.162, 2.979], [8.306, 3.396, 8.907], [4.025, 9.136, 0.311], [6.368, 5.373, 7.509], [3.84, 3.854, 2.158], [9.407, 0.106, 4.561], [0.568, 4.437, 9.288], [7.552, 8.814, 5.974], [7.566, 3.064, 5.597], [7.154, 5.484, 10.485], [5.058, 8.846, 3.786], [7.152, 10.849, 2.42], [7.946, 5.445, 2.52], [2.955, 6.368, 3.812], [2.436, 6.235, 0.254], [7.526, 8.799, 0.207], [3.081, 1.801, 0.002]], "Zn": [[1.476, 5.546, 7.888], [4.223, 4.886, 4.041], [2.629, 0.218, 3.425], [9.314, 9.11, 4.611], [10.521, 10.561, 10.813], [6.178, 7.819, 5.138], [0.617, 8.708, 2.094], [5.558, 10.78, 3.638], [9.133, 2.288, 10.276], [6.39, 4.04, 8.989], [0.84, 7.856, 6.706], [2.15, 3.175, 2.853], [1.094, 6.246, 4.118], [3.867, 0.092, 0.638], [10.402, 0.69, 3.037], [4.768, 9.049, 7.901], [1.338, 1.961, 0.657], [3.817, 3.462, 8.655], [10.868, 4.268, 5.453], [7.106, 4.969, 5.664], [5.102, 0.812, 8.893], [8.619, 2.55, 7.14], [8.179, 1.613, 4.392], [8.752, 7.387, 6.817], [4.017, 8.417, 2.1], [3.981, 5.312, 0.846], [6.479, 6.702, 2.847], [7.826, 10.079, 9.605], [5.76, 2.373, 6.086]]}}, "structure_relaxed_by_dft": {"cubic_cell_side_angstrom": 10.821, "positions_angstrom": {"Ga": [[8.155, 9.331, 1.859], [0.919, 5.245, 0.09], [2.803, 2.725, 5.672], [4.717, 6.141, 7.511], [4.521, 2.481, 0.984], [6.99, 1.127, 1.072], [9.175, 6.423, 3.559], [7.138, 10.402, 6.546], [10.47, 7.844, 9.641], [7.324, 4.388, 1.065], [2.42, 0.076, 6.904], [10.014, 10.303, 7.426], [9.906, 3.778, 2.191]], "In": [[9.079, 5.178, 9.518], [6.009, 7.39, 10.575], [3.214, 8.28, 4.759], [0.653, 2.429, 8.289], [2.661, 8.036, 10.001]], "O": [[0.71, 0.438, 7.527], [10.285, 6.403, 0.073], [4.705, 3.842, 10.327], [10.646, 7.671, 3.579], [5.526, 0.897, 10.775], [8.325, 0.617, 10.74], [6.256, 0.578, 5.273], [9.171, 6.939, 8.526], [1.59, 3.653, 4.679], [4.619, 7.358, 9.036], [9.689, 9.541, 9.16], [2.567, 2.341, 7.505], [9.133, 2.249, 2.765], [0.877, 8.877, 0.07], [7.997, 7.971, 3.133], [6.316, 10.011, 8.213], [0.823, 3.839, 1.323], [5.147, 6.59, 1.479], [5.858, 5.929, 4.457], [1.226, 7.425, 8.601], [4.395, 3.493, 5.228], [4.289, 0.871, 2.396], [8.51, 0.559, 7.356], [2.16, 9.174, 6.204], [3.325, 5.039, 7.83], [2.893, 0.878, 5.269], [0.906, 6.055, 6.031], [3.58, 10.446, 8.298], [6.409, 2.858, 1.515], [5.471, 2.411, 7.968], [0.037, 1.534, 10.109], [1.253, 1.383, 2.526], [8.738, 5.999, 5.346], [9.915, 9.97, 1.775], [10.46, 4.996, 3.485], [10.296, 3.217, 6.823], [9.043, 3.845, 0.499], [4.563, 7.641, 6.378], [10.057, 8.786, 6.409], [2.342, 9.209, 2.952], [8.216, 3.384, 8.81], [4.093, 8.905, 0.402], [6.35, 5.338, 7.441], [3.753, 3.832, 2.193], [9.365, 0.116, 4.584], [0.559, 4.434, 9.226], [7.506, 8.713, 5.905], [7.506, 3.023, 5.492], [7.038, 5.487, 10.396], [5.0, 8.801, 3.734], [7.152, 10.784, 2.482], [7.994, 5.307, 2.506], [3.03, 6.499, 3.62], [2.444, 6.226, 0.281], [7.478, 8.726, 0.224], [3.067, 1.654, 0.023]], "Zn": [[1.484, 5.512, 7.822], [4.243, 4.908, 3.927], [2.649, 0.317, 3.383], [9.376, 9.05, 4.561], [10.439, 10.526, 10.74], [6.096, 7.785, 5.065], [0.644, 8.705, 2.078], [5.494, 10.701, 3.58], [9.034, 2.257, 10.154], [6.308, 3.996, 8.935], [0.869, 7.865, 6.677], [2.013, 3.26, 2.877], [1.199, 6.168, 4.037], [3.882, 10.762, 0.636], [10.355, 0.716, 3.059], [4.677, 8.968, 7.797], [1.33, 1.956, 0.645], [3.773, 3.314, 8.678], [10.64, 4.425, 5.446], [7.093, 4.923, 5.607], [5.108, 0.765, 8.879], [8.528, 2.54, 7.057], [8.064, 1.554, 4.292], [8.683, 7.319, 6.756], [3.851, 8.019, 2.154], [3.96, 5.171, 0.747], [6.53, 6.61, 2.789], [7.752, 9.997, 9.529], [5.703, 2.36, 6.022]]}}, "run_times": ["melt and quench on the learned potential PET-MAD-S 1.6 (with VASP's single points, to correct its pressure), 6 runs (96 to 103 atoms): 2,995 to 5,345 s each on 16 vCPUs (AMD EPYC).", "r²SCAN+rVV10 relaxation in VASP, 6 runs (96 to 103 atoms): 915 to 6,303 s each on 16 vCPUs (AMD EPYC, Intel Xeon).", "r²SCAN response to a field in VASP, 4 runs (96 to 103 atoms): 1,379 to 3,333 s each on 16 vCPUs (AMD EPYC, Intel Xeon).", "r²SCAN+rVV10 force constants in VASP, 4 runs (96 to 103 atoms): 1,307 to 2,430 s each on 16 vCPUs (AMD EPYC, Intel Xeon).", "r²SCAN+rVV10 elastic constants in VASP, 5 runs (96 to 103 atoms): 1,764 to 6,592 s each on 16 vCPUs (AMD EPYC, Intel Xeon).", "HSE06 levels in VASP, 4 runs (96 to 103 atoms): 284 to 764 s each on 16 vCPUs (AMD EPYC).", "r²SCAN optical spectrum in VASP, 4 runs (96 to 103 atoms): 1,136 to 2,161 s each on 16 vCPUs (AMD EPYC, Intel Xeon)."]}